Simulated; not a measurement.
{"formula": "Mn2(PO4)F", "space_group": "C2/c", "property": "magnetic ground state among collinear orders", "method": {"name": "r²SCAN+U (U = 1.7 eV on Mn)", "program": "dft", "known_error": "On oxides and halides with a U in our tests, it told rightly whether a magnet has a net moment or is an antiferromagnet in 158 of 184, missed measured ordered moments by 0.3 μB on average, and gave an order to 10 of 11 that really have none."}, "notes": ["The moments are spins alone, and a site's is that within a sphere whose radius is about 0.4 of its atom's shortest bond.", "A label such as Mn1 counts that element's sites, in the structure's order.", "In our tests on oxides of divalent Mn or Ni, the gap in r²SCAN with a U was mostly too narrow, by up to 1.8 eV."], "caution": "Some of these results are doubtful; see the notes after them.", "structure": {"cell": {"a": 13.452, "b": 6.519, "c": 10.135, "beta": 120.2}, "sites": [["Mn", "8f", 0.0554, 0.2346, 0.4951], ["Mn", "8f", 0.1555, 0.3965, 0.8508], ["P", "8f", 0.1757, 0.0934, 0.3064], ["O", "8f", 0.0839, 0.0356, 0.1422], ["O", "8f", 0.1325, 0.2813, 0.3559], ["O", "8f", 0.1937, 0.083, 0.9174], ["O", "8f", 0.2105, 0.3554, 0.6879], ["F", "8f", 0.0137, 0.4061, 0.8916]], "relaxed_in": "r²SCAN+U (U = 1.7 eV on Mn)", "starting_structure": "a measured one from the Crystallography Open Database"}, "values": {"magnetic_order": "ferrimagnetic", "kind_of_order_is_decided_in_this_method": true, "net_moment_μB_per_formula_unit": 0.0, "site_moments_μB": {"Mn1": 4.24, "Mn2": -4.25, "O1": 0.04, "O3": -0.04}, "list_of_orders": [{"order": "the ground state's order (spins opposed in all of the Mn1–Mn2 pairs at 3.32 Å, none of the Mn2–Mn2 pairs at 3.39 Å, all of the Mn1–Mn2 pairs at 3.42 Å and all at 4.01 Å)", "energy_meV_per_magnetic_atom": -8.6}, {"order": "spins opposed in all of the Mn1–Mn2 pairs at 3.32 Å, all of the Mn2–Mn2 pairs at 3.39 Å, all of the Mn1–Mn2 pairs at 3.42 Å and all at 4.01 Å", "energy_meV_per_magnetic_atom": -8.0}, {"order": "spins opposed in none of the Mn1–Mn2 pairs at 3.32 Å, none of the Mn2–Mn2 pairs at 3.39 Å, all of the Mn1–Mn2 pairs at 3.42 Å and half at 4.01 Å", "energy_meV_per_magnetic_atom": -7.3}, {"order": "parallel spins", "energy_meV_per_magnetic_atom": 0}]}, "ground_state": {"method": "r²SCAN+U", "program": "dft", "energy_above_hull_meV_per_atom": 0}, "notes_on_the_results": {"notes": ["By their coarse meshes of k-points, the list's energies can be several meV off.", "Its opposed Mn moments are equal, as in an antiferromagnet, and it counts as ferrimagnetic only because no symmetry relates their sites. Spins are opposed in all of the Mn1–Mn2 pairs at 3.32 Å and in none of the Mn2–Mn2 pairs at 3.39 Å.", "This is the lowest state found from 52 collinear starts. The list's distances and energies, per Mn, are from rougher runs with fewer k-points, on the structure relaxed from parallel spins. With the full k-points, and relaxed only where that promised a gain, this state lies 8.6 meV per Mn below parallel spins. Relaxing this order promised next to no gain, so its structure is the one to which the parallel start relaxed. The list leaves out further states, from −6.9 up."]}}